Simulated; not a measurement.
{"material": "amorphous Al₀.₅Mg₀.₅O₀.₉₁N₀.₂₃ on monolayer WS₂", "family": "amorphous insulators on monolayer channels", "design": {"channel": "WS2", "host": "Mg", "guest": "Al", "share": 0.5, "nitrogen": 0.2}, "what": "one periodic stack of amorphous Al₀.₅Mg₀.₅O₀.₉₁N₀.₂₃ and monolayer WS₂, with two interfaces", "formula": "Al34Mg34W12H8N16O65S24", "method": "A stack is periodic, with one perfect trigonal prismatic sheet of 12 formula units between the two faces of a film of the insulator. The film was melted and quenched alone by the learned potential PET-MAD, with every mass set to 25 u, and four hydrogens on each face, which extra anions balance (two H₂O in an oxide). Restraints kept it within 21 Å, the anions apart, and each hydrogen on an anion near its face. That potential, with D3's dispersion, laid the sheet on the film and set the stack's height. Then r²SCAN+rVV10 relaxed its atoms for up to about eight steps at Γ, and r²SCAN at one other k-point lined up the sheet and the film's middle by the potentials at their atoms. The insulator's edges are medians over 6 cells of the glass alone, which PET-MAD quenched and r²SCAN relaxed. They are from PBE0 with 1/ε∞ of exact exchange, in one snapshot of PET-MAD's zero-point and 300 K vibrations. The sheet is cut from the 2H crystal, as r²SCAN+rVV10 relaxes that. Its edges are the free sheet's in HSE06, each moved as spin–orbit coupling moves r²SCAN's. The code is our DFT code, but for the crystal, the spin–orbit shifts and the glass's ε∞, which are VASP's.", "check_against_measurements": {"summary": "This method failed its check, against 20 barriers for holes by photoemission on MoS₂ and WS₂ of one or more layers. A change of insulator was 1.31 eV off (root mean square), where 0.5 was allowed and predicting no change gives 1.28. The values were 1.0 eV off, and the worst, one each of TiO₂ and ZnO, 2.5 eV. Three changes of channel on silica were 0.95 eV off, against 0.57. Six conduction edges by internal photoemission were from 0.4 eV too low to 1.4 eV too high. These figures are from before hydrogen was tethered to the anions in the melt. The channel's gap, which the barrier for electrons subtracts, is unchecked, as are the density, the permittivity and the bonds.", "properties": {}}, "caveats": ["The barriers rest on the dipoles of the film's faces, which the potential and the assumed amount of hydrogen set, and the standard errors leave that out. The potential feels no long-range field, and nothing keeps a film unpolarised. So a stack's barriers are for the film's middle, between faces whose own can differ by 2 eV. An insulator that is grown on a sheet may meet it quite differently, and its screening of the sheet's gap isn't included.", "A stack has a gap if r²SCAN gives it over 0.3 eV at its one k-point. The others are averaged in, and the mean is unsound if they are the majority.", "By our own rule, a cell is partly crystallised if its cations' strongest Bragg peak is over half a perfect crystal's. Glassy ones have 0.15 to 0.4 of it, and some lie between.", "The hybrid's gaps of these glasses can miss those of real films by about 2 eV either way. Silica's is 9.9 eV against a measured 8.9 (Afanas'ev and Stesmans, 2000).", "The quick quench leaves defects in some films, such as molecules of water, or silicon with under four anions."], "against_photoemission": "This very pair wasn't compared. In the check's Al₂O₃ on monolayer WS₂, the barrier for holes is 0.32 eV above one group's measured value. Nitrogen moves the valence edge, and this design may miss by another amount.", "this_stack": {"electron_barrier_ev": 1.925, "hole_barrier_ev": 1.01, "r2scan_gap_at_one_k_point_ev": 1.629}, "mean_of_all_stacks": {"electron_barrier_ev": 2.259, "hole_barrier_ev": 0.674, "percent_with_a_gap": 93.75}, "partly_crystallised": false, "strongest_bragg_peak_of_the_cations": 0.183, "closest_pair_across_without_hydrogen": {"atoms": "S–O", "angstrom": 2.85}, "hydrogens_on_no_anion": 0, "oxygens_with_two_or_more_hydrogens": 0, "quench_ps": 14.7, "structure_from_learned_potential": {"lattice_angstrom": [[10.97, 0.0, 0.0], [-5.485, 9.5, 0.0], [0.0, 0.0, 25.889]], "sites_fractional": [["W", 0.1727, 0.6707, 0.062], ["S", 0.8382, 0.3382, 0.0026], ["S", 0.8385, 0.3374, 0.1233], ["W", 0.339, 0.0055, 0.0623], ["S", 0.0046, 0.671, 0.0037], ["S", 0.0069, 0.6712, 0.1232], ["W", 0.1728, 0.17, 0.0635], ["S", 0.8391, 0.8369, 0.0023], ["S", 0.8376, 0.8368, 0.1229], ["W", 0.3386, 0.5041, 0.0623], ["S", 0.0063, 0.1693, 0.0037], ["S", 0.0048, 0.1718, 0.1222], ["W", 0.5066, 0.8376, 0.0619], ["S", 0.1717, 0.5038, 0.002], ["S", 0.1729, 0.5053, 0.1226], ["W", 0.5053, 0.3375, 0.0627], ["S", 0.171, 0.0039, 0.0025], ["S", 0.1726, 0.0037, 0.1234], ["W", 0.6715, 0.6698, 0.0625], ["S", 0.3367, 0.3356, 0.0027], ["S", 0.3386, 0.3382, 0.1233], ["W", 0.8377, 0.0027, 0.0627], ["S", 0.5052, 0.67, 0.0018], ["S", 0.5053, 0.6712, 0.1226], ["W", 0.6722, 0.1709, 0.0625], ["S", 0.3402, 0.8398, 0.0016], ["S", 0.3398, 0.8381, 0.1216], ["W", 0.8376, 0.5035, 0.0632], ["S", 0.5059, 0.1717, 0.0021], ["S", 0.5054, 0.171, 0.1229], ["W", 0.0055, 0.838, 0.0633], ["S", 0.6718, 0.5035, 0.0021], ["S", 0.6712, 0.5042, 0.1234], ["W", 0.0051, 0.3386, 0.0627], ["S", 0.6735, 0.0047, 0.0018], ["S", 0.6718, 0.0037, 0.1227], ["N", 0.9914, 0.293, 0.8961], ["Al", 0.0705, 0.2948, 0.5698], ["O", 0.0334, 0.9167, 0.5179], ["O", 0.4648, 0.775, 0.5522], ["O", 0.6776, 0.9184, 0.6404], ["O", 0.6185, 0.9399, 0.7608], ["Al", 0.0208, 0.6752, 0.6508], ["Mg", 0.5117, 0.5928, 0.3684], ["O", 0.2289, 0.2552, 0.3161], ["O", 0.1901, 0.8085, 0.643], ["O", 0.046, 0.528, 0.6833], ["Mg", 0.9995, 0.8409, 0.7362], ["O", 0.0096, 0.637, 0.883], ["O", 0.1566, 0.192, 0.7706], ["O", 0.7628, 0.6034, 0.5287], ["Al", 0.8421, 0.2068, 0.8494], ["Mg", 0.2919, 0.6488, 0.2809], ["Al", 0.1826, 0.3732, 0.3503], ["O", 0.2064, 0.073, 0.3869], ["O", 0.6845, 0.6079, 0.3386], ["N", 0.9724, 0.5566, 0.4889], ["Al", 0.6384, 0.901, 0.5712], ["Al", 0.354, 0.9397, 0.293], ["Mg", 0.7945, 0.8473, 0.6713], ["O", 0.5491, 0.7992, 0.3588], ["Mg", 0.3554, 0.8323, 0.6051], ["N", 0.8689, 0.3652, 0.8124], ["N", 0.5557, 0.5076, 0.6404], ["O", 0.3692, 0.9084, 0.8208], ["Al", 0.652, 0.1127, 0.4158], ["Al", 0.3943, 0.7853, 0.3902], ["O", 0.4411, 0.4963, 0.5136], ["Mg", 0.9423, 0.3352, 0.6495], ["Mg", 0.5246, 0.1537, 0.5532], ["O", 0.9136, 0.985, 0.4395], ["Al", 0.6046, 0.8936, 0.2986], ["O", 0.2723, 0.8134, 0.2435], ["Mg", 0.7298, 0.8928, 0.4043], ["O", 0.6094, 0.6982, 0.7188], ["N", 0.8806, 0.7119, 0.6718], ["Al", 0.2676, 0.38, 0.7749], ["O", 0.0003, 0.0137, 0.2188], ["N", 0.5629, 0.1888, 0.3783], ["O", 0.041, 0.693, 0.7785], ["Al", 0.6405, 0.0827, 0.6375], ["Al", 0.3735, 0.5799, 0.8653], ["O", 0.5418, 0.0171, 0.2915], ["O", 0.7439, 0.8562, 0.5336], ["Mg", 0.448, 0.2952, 0.636], ["Mg", 0.9, 0.6749, 0.8337], ["Mg", 0.343, 0.1669, 0.7609], ["Mg", 0.7476, 0.5774, 0.6043], ["N", 0.9675, 0.1587, 0.5237], ["O", 0.2126, 0.9511, 0.747], ["Mg", 0.5008, 0.8304, 0.702], ["N", 0.1798, 0.4805, 0.5497], ["O", 0.5003, 0.9449, 0.4319], ["Mg", 0.1395, 0.194, 0.6905], ["O", 0.381, 0.2183, 0.5692], ["Al", 0.2722, 0.2454, 0.4168], ["Mg", 0.6941, 0.5689, 0.7063], ["Al", 0.9486, 0.42, 0.2923], ["O", 0.5968, 0.2374, 0.6424], ["Al", 0.7453, 0.5541, 0.2852], ["O", 0.3793, 0.6623, 0.6488], ["O", 0.3905, 0.4312, 0.8878], ["O", 0.9645, 0.5994, 0.59], ["Mg", 0.0483, 0.484, 0.8623], ["Mg", 0.9669, 0.1986, 0.4397], ["O", 0.7592, 0.0741, 0.375], ["O", 0.1022, 0.0862, 0.8616], ["O", 0.6107, 0.3651, 0.2839], ["Al", 0.0255, 0.5062, 0.5473], ["Al", 0.5768, 0.3295, 0.4202], ["Al", 0.6162, 0.2104, 0.308], ["O", 0.2992, 0.7293, 0.7374], ["O", 0.782, 0.1976, 0.4639], ["O", 0.299, 0.6741, 0.4427], ["O", 0.0285, 0.9112, 0.306], ["N", 0.6591, 0.0775, 0.5673], ["O", 0.2196, 0.4573, 0.8265], ["O", 0.9054, 0.5553, 0.3025], ["Al", 0.6509, 0.2556, 0.7076], ["O", 0.2199, 0.8856, 0.4585], ["O", 0.3074, 0.1704, 0.6837], ["O", 0.9675, 0.7407, 0.3978], ["O", 0.3061, 0.1947, 0.4758], ["Al", 0.0014, 0.0443, 0.8003], ["O", 0.8802, 0.1013, 0.8073], ["Mg", 0.4255, 0.8863, 0.8902], ["Mg", 0.3006, 0.9883, 0.6771], ["O", 0.7431, 0.4838, 0.4203], ["Al", 0.7028, 0.3577, 0.7992], ["N", 0.1731, 0.3336, 0.4204], ["Al", 0.456, 0.5609, 0.6814], ["Mg", 0.2429, 0.0301, 0.5241], ["O", 0.47, 0.9672, 0.6628], ["O", 0.3264, 0.5428, 0.3353], ["Al", 0.1766, 0.0752, 0.3184], ["Mg", 0.2571, 0.4896, 0.4748], ["O", 0.7488, 0.4334, 0.7307], ["Al", 0.4375, 0.33, 0.5154], ["O", 0.7736, 0.1941, 0.6879], ["Al", 0.9149, 0.9791, 0.5094], ["N", 0.2741, 0.8163, 0.3479], ["Mg", 0.377, 0.8484, 0.4944], ["O", 0.9067, 0.3355, 0.5739], ["O", 0.4997, 0.7575, 0.2542], ["Al", 0.8143, 0.1869, 0.5303], ["O", 0.4491, 0.3694, 0.391], ["N", 0.008, 0.3223, 0.3306], ["Al", 0.2323, 0.5845, 0.6955], ["O", 0.0602, 0.2536, 0.6352], ["O", 0.3347, 0.6896, 0.8971], ["Mg", 0.9515, 0.5006, 0.7522], ["N", 0.5584, 0.1865, 0.77], ["Mg", 0.428, 0.3052, 0.3151], ["Mg", 0.3804, 0.5768, 0.5752], ["Mg", 0.8127, 0.0802, 0.7371], ["Al", 0.2302, 0.8138, 0.776], ["O", 0.8934, 0.8452, 0.8025], ["Mg", 0.3484, 0.0074, 0.4025], ["Al", 0.7774, 0.4745, 0.4876], ["O", 0.3597, 0.9589, 0.5505], ["N", 0.5938, 0.3168, 0.4933], ["Mg", 0.6342, 0.6633, 0.5017], ["O", 0.6926, 0.4976, 0.8313], ["O", 0.5399, 0.6496, 0.8327], ["Al", 0.5468, 0.0266, 0.8001], ["Al", 0.5238, 0.4784, 0.8386], ["Mg", 0.675, 0.798, 0.788], ["Al", 0.8554, 0.155, 0.3179], ["O", 0.6717, 0.6999, 0.428], ["Al", 0.8905, 0.8843, 0.2618], ["O", 0.4244, 0.3711, 0.7868], ["Al", 0.7819, 0.6454, 0.3959], ["Mg", 0.1108, 0.6841, 0.4352], ["O", 0.0983, 0.5202, 0.2499], ["Mg", 0.9731, 0.721, 0.5304], ["Mg", 0.1747, 0.29, 0.8825], ["O", 0.7912, 0.9726, 0.2894], ["O", 0.7921, 0.7053, 0.2474], ["O", 0.9378, 0.0004, 0.7171], ["O", 0.3389, 0.0922, 0.2953], ["N", 0.6427, 0.06, 0.8641], ["Mg", 0.0626, 0.9248, 0.434], ["N", 0.2788, 0.4502, 0.7116], ["Mg", 0.0506, 0.7492, 0.3284], ["O", 0.7828, 0.2515, 0.2839], ["H", 0.2972, 0.835, 0.2074], ["H", 0.9725, 0.0704, 0.1996], ["H", 0.5439, 0.7172, 0.2335], ["H", 0.0863, 0.5807, 0.226], ["H", 0.6728, 0.9859, 0.8696], ["H", 0.0123, 0.6523, 0.9197], ["H", 0.9586, 0.2812, 0.9332], ["H", 0.06, 0.02, 0.8894]]}, "structure_after_r2scan": {"lattice_angstrom": [[10.97, 0.0, 0.0], [-5.485, 9.5, 0.0], [0.0, 0.0, 25.889]], "sites_fractional": [["W", 0.2311, 0.6981, 0.0662], ["S", 0.8963, 0.3664, 0.0073], ["S", 0.8969, 0.3652, 0.1281], ["W", 0.3973, 0.0332, 0.067], ["S", 0.0635, 0.699, 0.007], ["S", 0.0647, 0.6989, 0.1275], ["W", 0.2317, 0.1988, 0.0678], ["S", 0.8979, 0.8655, 0.0056], ["S", 0.8951, 0.8631, 0.1267], ["W", 0.3969, 0.5318, 0.0664], ["S", 0.0664, 0.1993, 0.0069], ["S", 0.0638, 0.1999, 0.1271], ["W", 0.5653, 0.8656, 0.0659], ["S", 0.2297, 0.5306, 0.0057], ["S", 0.2318, 0.5331, 0.1274], ["W", 0.5644, 0.3654, 0.0674], ["S", 0.2305, 0.0329, 0.0065], ["S", 0.2303, 0.0315, 0.1284], ["W", 0.7303, 0.698, 0.066], ["S", 0.3976, 0.3642, 0.0069], ["S", 0.3982, 0.3667, 0.1281], ["W", 0.8974, 0.0314, 0.0667], ["S", 0.5632, 0.6977, 0.0053], ["S", 0.5645, 0.6989, 0.1267], ["W", 0.7303, 0.1982, 0.0673], ["S", 0.3978, 0.8675, 0.0056], ["S", 0.3987, 0.8655, 0.1262], ["W", 0.8964, 0.532, 0.0675], ["S", 0.5644, 0.1992, 0.0065], ["S", 0.5638, 0.1984, 0.1281], ["W", 0.0639, 0.8661, 0.0671], ["S", 0.7304, 0.5307, 0.006], ["S", 0.7303, 0.533, 0.1278], ["W", 0.0644, 0.3665, 0.0671], ["S", 0.7322, 0.0335, 0.0059], ["S", 0.7307, 0.0307, 0.1275], ["N", 0.9737, 0.2757, 0.897], ["Al", 0.056, 0.2906, 0.5685], ["O", 0.0195, 0.9106, 0.5155], ["O", 0.4519, 0.7687, 0.5512], ["O", 0.6618, 0.9094, 0.6397], ["O", 0.5996, 0.9294, 0.7613], ["Al", 0.0061, 0.6674, 0.6501], ["Mg", 0.4992, 0.5875, 0.3666], ["O", 0.2144, 0.2497, 0.3136], ["O", 0.1751, 0.8015, 0.6424], ["O", 0.0306, 0.5199, 0.6828], ["Mg", 0.9788, 0.8246, 0.7375], ["O", 0.9903, 0.618, 0.885], ["O", 0.1355, 0.1901, 0.7681], ["O", 0.7484, 0.5972, 0.5275], ["Al", 0.8231, 0.1915, 0.8502], ["Mg", 0.2824, 0.6458, 0.2794], ["Al", 0.1696, 0.3683, 0.3479], ["O", 0.1946, 0.069, 0.3843], ["O", 0.6754, 0.6085, 0.3361], ["N", 0.9589, 0.5516, 0.4874], ["Al", 0.6255, 0.8941, 0.5703], ["Al", 0.3416, 0.9364, 0.2906], ["Mg", 0.7768, 0.8373, 0.6727], ["O", 0.5358, 0.7934, 0.3575], ["Mg", 0.3411, 0.8261, 0.6042], ["N", 0.8512, 0.3498, 0.8121], ["N", 0.5416, 0.5015, 0.6393], ["O", 0.3501, 0.896, 0.8216], ["Al", 0.6396, 0.1077, 0.4127], ["Al", 0.3824, 0.782, 0.3886], ["O", 0.4285, 0.4898, 0.5118], ["Mg", 0.9242, 0.3272, 0.6481], ["Mg", 0.5123, 0.1471, 0.5515], ["O", 0.9009, 0.9818, 0.4373], ["Al", 0.5955, 0.8958, 0.2987], ["O", 0.26, 0.8084, 0.2415], ["Mg", 0.716, 0.8883, 0.4032], ["O", 0.5939, 0.6897, 0.7187], ["N", 0.8651, 0.7025, 0.6717], ["Al", 0.2524, 0.3764, 0.7752], ["O", 0.0008, 0.0186, 0.2202], ["N", 0.5518, 0.1856, 0.3757], ["O", 0.0243, 0.6813, 0.7795], ["Al", 0.6264, 0.0753, 0.6365], ["Al", 0.3595, 0.5713, 0.8678], ["O", 0.5286, 0.0151, 0.2887], ["O", 0.7305, 0.8513, 0.5314], ["Mg", 0.4384, 0.289, 0.6344], ["Mg", 0.8824, 0.6617, 0.8358], ["Mg", 0.3264, 0.1591, 0.7612], ["Mg", 0.7349, 0.5713, 0.6032], ["N", 0.9554, 0.1531, 0.5226], ["O", 0.194, 0.9417, 0.7471], ["Mg", 0.4857, 0.8238, 0.7013], ["N", 0.1663, 0.4758, 0.5479], ["O", 0.4884, 0.9409, 0.4302], ["Mg", 0.148, 0.2167, 0.6883], ["O", 0.369, 0.2126, 0.5676], ["Al", 0.261, 0.2415, 0.4145], ["Mg", 0.6784, 0.559, 0.7053], ["Al", 0.9362, 0.4168, 0.2898], ["O", 0.5866, 0.2324, 0.6415], ["Al", 0.7339, 0.553, 0.2826], ["O", 0.3649, 0.6562, 0.6481], ["O", 0.3716, 0.4186, 0.8888], ["O", 0.9493, 0.5919, 0.5893], ["Mg", 0.0257, 0.4649, 0.862], ["Mg", 0.9606, 0.1958, 0.4402], ["O", 0.7357, 0.0619, 0.3687], ["O", 0.0912, 0.0741, 0.8559], ["O", 0.598, 0.3636, 0.2812], ["Al", 0.0113, 0.5005, 0.5457], ["Al", 0.5646, 0.3252, 0.4179], ["Al", 0.6043, 0.2081, 0.3052], ["O", 0.2832, 0.7232, 0.7364], ["O", 0.7702, 0.1859, 0.4608], ["O", 0.2875, 0.6706, 0.441], ["O", 0.0136, 0.9045, 0.3058], ["N", 0.6465, 0.0707, 0.5662], ["O", 0.205, 0.4538, 0.8276], ["O", 0.8933, 0.5526, 0.2998], ["Al", 0.6341, 0.2455, 0.7075], ["O", 0.2086, 0.8826, 0.4565], ["O", 0.299, 0.1677, 0.6838], ["O", 0.9557, 0.7365, 0.3964], ["O", 0.2941, 0.1894, 0.4734], ["Al", 0.9815, 0.0315, 0.7956], ["O", 0.8594, 0.0849, 0.809], ["Mg", 0.4174, 0.8792, 0.8898], ["Mg", 0.2843, 0.981, 0.6769], ["O", 0.7302, 0.4804, 0.4184], ["Al", 0.6847, 0.3447, 0.7995], ["N", 0.1624, 0.3304, 0.4181], ["Al", 0.4427, 0.5556, 0.6804], ["Mg", 0.23, 0.0237, 0.5214], ["O", 0.4559, 0.9619, 0.6623], ["O", 0.3153, 0.5362, 0.3323], ["Al", 0.1626, 0.0702, 0.3159], ["Mg", 0.2452, 0.4852, 0.4729], ["O", 0.7308, 0.4228, 0.7315], ["Al", 0.4254, 0.3237, 0.5134], ["O", 0.7577, 0.1843, 0.6879], ["Al", 0.9014, 0.9735, 0.5075], ["N", 0.2637, 0.8136, 0.3459], ["Mg", 0.3653, 0.8434, 0.4929], ["O", 0.8931, 0.3286, 0.5719], ["O", 0.4904, 0.7586, 0.2536], ["Al", 0.8005, 0.1789, 0.5282], ["O", 0.4374, 0.3652, 0.3884], ["N", 0.9952, 0.3185, 0.3281], ["Al", 0.2177, 0.5784, 0.6946], ["O", 0.0467, 0.2501, 0.6342], ["O", 0.3346, 0.6863, 0.9033], ["Mg", 0.9342, 0.4901, 0.7521], ["N", 0.5399, 0.1752, 0.7699], ["Mg", 0.4134, 0.3013, 0.3118], ["Mg", 0.3668, 0.5699, 0.5737], ["Mg", 0.7935, 0.071, 0.7385], ["Al", 0.2127, 0.8042, 0.7759], ["O", 0.8743, 0.8283, 0.8046], ["Mg", 0.337, 0.0043, 0.4006], ["Al", 0.7638, 0.4696, 0.4858], ["O", 0.3456, 0.9518, 0.5492], ["N", 0.5816, 0.3102, 0.4911], ["Mg", 0.6207, 0.6576, 0.5001], ["O", 0.6738, 0.4818, 0.8334], ["O", 0.5237, 0.6383, 0.8336], ["Al", 0.5276, 0.0154, 0.8], ["Al", 0.5066, 0.4671, 0.8396], ["Mg", 0.6614, 0.7884, 0.7888], ["Al", 0.8427, 0.1525, 0.3147], ["O", 0.6595, 0.6955, 0.4264], ["Al", 0.8803, 0.8832, 0.2607], ["O", 0.4047, 0.3607, 0.7882], ["Al", 0.7702, 0.6421, 0.3939], ["Mg", 0.0982, 0.6806, 0.4342], ["O", 0.0877, 0.5178, 0.2481], ["Mg", 0.9584, 0.7152, 0.5291], ["Mg", 0.156, 0.2747, 0.8793], ["O", 0.7815, 0.9716, 0.2852], ["O", 0.7816, 0.7047, 0.2439], ["O", 0.9099, 0.9792, 0.7232], ["O", 0.3234, 0.0867, 0.2916], ["N", 0.6237, 0.0477, 0.8648], ["Mg", 0.0507, 0.9215, 0.4318], ["N", 0.2659, 0.445, 0.7111], ["Mg", 0.0395, 0.7445, 0.3272], ["O", 0.7704, 0.2495, 0.2804], ["H", 0.2914, 0.8316, 0.2062], ["H", 0.9847, 0.0939, 0.211], ["H", 0.536, 0.7109, 0.2388], ["H", 0.0779, 0.5834, 0.2259], ["H", 0.6547, 0.9735, 0.8689], ["H", 0.0201, 0.6542, 0.9192], ["H", 0.9451, 0.2605, 0.9346], ["H", 0.0493, 0.0031, 0.8823]]}, "definitions": "The barrier for holes is the channel's valence edge less the insulator's, and that for electrons is the insulator's conduction edge less the channel's. By our own rule, the glass's valence edge passes over one filled level for every 20 anions, which in oxides usually puts it 0.2 to 0.7 eV under the highest, and with nitrogen can put it further. Its conduction edge passes over up to as many empty levels that are spread over fewer than ten atoms.", "run_times": ["r²SCAN and HSE06 on the channel in our DFT code, 2 runs (3 to 12 atoms): 22 to 28 s each on 16 vCPUs (AMD EPYC, Intel Xeon).", "melt, quench and vibrations of the glass with PET-MAD, 6 runs (128 atoms): 2,380 to 2,779 s each on 4 vCPUs (AMD EPYC).", "r²SCAN relaxation of the glass in our DFT code, 6 runs (128 atoms): 133 to 356 s each on 16 vCPUs (AMD EPYC).", "levels of the glass in our DFT code, once with HSE06 and twice with dielectric-dependent PBE0, 6 runs (128 atoms): 205 to 365 s each on 16 vCPUs (AMD EPYC, Intel Xeon).", "melt and quench of the film with PET-MAD, 16 runs (157 atoms): 1,321 to 4,149 s each on 4 vCPUs (AMD EPYC, Intel Xeon).", "relaxation of the sheet on the film with PET-MAD and D3, 16 runs (193 atoms): 454 to 934 s each on 4 vCPUs (AMD EPYC, Intel Xeon).", "r²SCAN+rVV10 relaxation of the stack in our DFT code, 16 runs (193 atoms): 60 to 250 s each on 16 vCPUs (AMD EPYC, Intel Xeon)."]}